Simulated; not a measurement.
{"formula": "SrAg2RhF8", "space_group": "P2/m", "property": "magnetic moments under pressure", "method": {"name": "r²SCAN, from cells of slightly less and more volume with the shape and atoms relaxed, at 0 K", "program": "dft", "known_error": "In our tests of r²SCAN on three strongly magnetic metals, the net moment's fall with pressure was within 12% of the measured one in two of them, but three times too small in YFe₂, and in 29 crystals whose d ln m/d ln V was 1 or more, another meta-GGA found no magnetic order in half, and typically differed by a factor of two in the rest."}, "notes": ["The remaining notes are on the crystal's structure and ground state.", "Without a U, r²SCAN can turn an insulating oxide or halide with moments into a metal.", "r²SCAN can give a metal moments that are too large, or that the real one lacks, and can choose the wrong order."], "structure": {"cell": {"a": 4.327, "b": 7.298, "c": 5.44, "beta": 96.98}, "sites": [["Ag", "2i", 0, 0.2566, 0], ["Sr", "1g", 0.5, 0, 0.5], ["Rh", "1h", 0.5, 0.5, 0.5], ["F", "2m", -0.0051, 0, 0.2472], ["F", "2n", 0.1096, 0.5, 0.281], ["F", "4o", 0.4109, 0.2957, 0.7183]], "relaxed_in": "r²SCAN", "starting_structure": "a calculated one from the Alexandria database"}, "values": {"log_moment_slope_with_log_volume": 0.03, "hydrostatic_bulk_modulus_GPa": 52.3}, "ground_state": {"method": "r²SCAN", "program": "dft", "energy_above_hull_meV_per_atom": 34, "magnetic_order": "ferromagnetic"}, "notes_on_the_results": {"notes": ["With 2% less and more volume (steps of 0.02 in ln V), and the shape and atoms relaxed, in the same magnetic order, the pressure changes by +1.15 and −0.94 GPa, which is a bulk modulus of 52.3 GPa. Each 1% of volume changes a by 0.59%, b by 0.06% and c by 0.31%, and the angles too.", "The integral of the spin density's size, which is 0.09 μB per atom, changes by −0.06% when squeezed and by +0.05% when stretched, so d ln m/d ln V is 0.03. The net moment doesn't change.", "The remaining notes are on the crystal's structure and ground state.", "The ground state's Fermi level lies about 0.3 eV below a gap of about 2.0 eV, with 1 hole between them for every 12 atoms."]}, "run_times": {"this_property": ["r²SCAN relaxation in a fixed cell, 9 runs (12 atoms, 540 k-points, spin-polarised): from 36 s (5 steps) to 65 s (4 steps) on 16 vCPUs (AMD EPYC), summing to 7.2 min."]}}